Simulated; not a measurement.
{"formula": "CaGdAgS3", "space_group": "C2/m", "property": "band gap", "method": {"name": "HSE06, without phonons or spin–orbit coupling", "program": "dft", "known_error": "In our tests on 80 compounds of Cu or Ag, HSE06 missed the measured gap by 0.35 eV on average, and was usually too narrow."}, "notes": ["HSE06 with spin–orbit coupling isn't set up here for magnets.", "Coordinates of k are in the reciprocal axes of the conventional cell.", "The remaining notes are on the crystal's structure and ground state.", "r²SCAN can choose the wrong magnetic order, or give one to a crystal that really has none."], "values": {"band_gap_eV": 1.56, "gap_type": "indirect, but nearly direct", "valence_top_at": "Γ", "conduction_bottom_at": "zone-boundary point k = (1, 0, 0)", "least_direct_gap_eV": 1.58, "least_direct_gap_at": "zone-boundary point k = (1, 0, 0)", "band_gap_with_spin_orbit_eV": null}, "structure": {"cell": {"a": 17.312, "b": 3.902, "c": 8.203, "beta": 104.01}, "sites": [["Ag", "4i", 0.0247, 0, 0.7139], ["Ca", "4i", 0.3698, 0, 0.9291], ["Gd", "4i", 0.3351, 0, 0.4083], ["S", "2a", 0, 0, 0], ["S", "2d", 0, 0.5, 0.5], ["S", "4i", 0.1709, 0, 0.3516], ["S", "4i", 0.1815, 0, 0.8359]], "relaxed_in": "r²SCAN", "starting_structure": "a calculated one from the Open Quantum Materials Database"}, "ground_state": {"method": "r²SCAN", "program": "dft", "energy_above_hull_meV_per_atom": 46, "band_gap_eV": 0.99, "magnetic_order": "antiferromagnetic"}, "run_times": {"this_property": ["HSE06 single point with band energies (12 atoms, 36 k-points, bands at 1 k-point, spin-polarised): 56 s on 16 vCPUs (Intel Xeon)."]}}